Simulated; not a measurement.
{"material": "HgI₂ on In₂Se₃-oct", "family": "stacked monolayers of unlike semiconductors", "design": {"first": "In2Se3-oct", "second": "HgI2"}, "what": "The band offsets of one monolayer on another. The barrier for an electron is the second sheet's conduction edge less the first's, and for a hole the first's valence edge less the second's. Where a sheet's two faces are of different elements, the one named last faces the other sheet. A polar sheet's free structure may be given either way up. No sheet's stability was tested. Structures are Cartesian, in Å.", "method": "The programs are VASP 6.6.1 (our patched build r9) and our DFT code, both without spin polarisation. Each free sheet is relaxed in r²SCAN+rVV10 in VASP, within its structure type, after a rough relaxation in PBEsol. Its band edges against the vacuum are from HSE06 in VASP, plus a shift by spin–orbit coupling. Its r²SCAN edges, which are given for comparison, are also VASP's, without the coupling. For In₂Se₃-oct, the spin–orbit shift is from r²SCAN in VASP. The rise in the vacuum level across In₂Se₃-oct is from HSE06 in VASP, without the coupling. For HgI₂, the spin–orbit shift is from r²SCAN in VASP. A slightly strained common cell gives the spacing, the binding and the dipole that joining makes, which is added to the offsets. The stack is relaxed in r²SCAN+rVV10 in VASP, with no dipole correction, and then in our DFT code, with a dipole correction, to forces of 0.03 eV/Å. Its binding and dipole are from single points in r²SCAN+rVV10 in our DFT code, with a dipole correction and without spin–orbit coupling. The common cell stands for a twisted or incommensurate stack, on which the spacing and binding depend. The sheets' mixing of states and screening of each other are left out, as are excitons, and an alloy is one ordered cell. The check against measurements used only VASP, with spin–orbit shifts from r²SCAN, so the steps in our DFT code are untested against measurement.", "check_against_measurements": {"summary": "No barrier for electrons was scored against a measurement in this family. Five between dichalcogenides of Mo, W or Pt were missed by 0.07 eV on average (Baranowski 2017, Li 2021, Catanzaro 2023, Zhao 2024, Zhang 2025). The one that was found for another sheet, from MoS₂ into BN, is converted from two measurements for holes that disagree (Xing 2020, Huberich 2026), and the calculation is 1.3 eV under their mean. The barrier for holes failed its check, mostly through doubtful measurements that it missed by up to 2.8 eV, as from WSe₂ into SnS₂ (Zribi 2019). It was 0.4 to 0.5 eV too small into BN from three dichalcogenides (Ulstrup 2019, Sushko 2020, Magorrian 2022), and 0.4 too large from MoSe₂ into PbI₂ (Xiao 2020). From WS₂ into GaS it is 0.97 eV, against 0.58 for stoichiometric GaS and 0.92 for a sulphur-poor film (Lu 2021). The least change below is a guess from those misses. No binding energy was checked.", "properties": {"barrier for electrons": {"bar": "unchecked", "least_change_taken_as_resolved": "0.6 eV"}}, "failed": {"barrier for holes": "an error in a change of 1.12 eV, against a bar of 0.35 and 1.07 for predicting no change, mostly through three doubtful measurements among nine"}}, "caution": "Some of these results are doubtful; see the notes after them.", "first": {"name": "In2Se3-oct", "formula": "In2Se3", "structure_type": "the polar α form, whose octahedral In is nearer the other sheet for oct, and whose tetrahedral In for tet", "edges_against_the_facing_vacuum_eV": {"r2SCAN": {"valence": -6.705, "conduction": -5.499}, "HSE06": {"valence": -6.989, "conduction": -5.432}, "HSE06_with_spin_orbit_shift": {"valence": -6.934, "conduction": -5.43}}, "edges_in_this_cell's_zone": ["Γ", "Γ"], "gap_eV": 1.504, "least_direct_gap_eV": 1.504, "vacuum_rise_from_far_to_facing_side_eV": 1.433, "before_relaxing": {"symbols": ["Se", "In", "Se", "In", "Se"], "cell": [[4.0348, 0.0, 0.0], [-2.0174, 3.494239, 0.0], [0.0, 0.0, 20.217328]], "positions": [[0.0, 0.0, 7.0], [0.0, 2.329493, 8.199109], [0.0, 2.329493, 10.819109], [2.0174, 1.164746, 12.018218], [0.0, 0.0, 13.217328]]}, "relaxed": {"symbols": ["Se", "In", "Se", "In", "Se"], "cell": [[4.032916, 0.0, 0.0], [-2.016458, 3.492607, 0.0], [0.0, 0.0, 20.744168]], "positions": [[0.0, 0.0, 7.0], [-0.0, 2.328405, 8.237844], [-0.0, 2.328405, 10.748834], [2.016458, 1.164202, 12.42927], [0.0, 0.0, 13.744168]]}}, "second": {"name": "HgI2", "formula": "HgI2", "structure_type": "tetrahedra that share corners, as in red HgI₂", "edges_against_the_facing_vacuum_eV": {"r2SCAN": {"valence": -6.409, "conduction": -4.161}, "HSE06": {"valence": -6.797, "conduction": -3.962}, "HSE06_with_spin_orbit_shift": {"valence": -6.471, "conduction": -3.911}}, "edges_in_this_cell's_zone": ["0.04 Å⁻¹ from Γ", "0.04 Å⁻¹ from Γ"], "gap_eV": 2.56, "least_direct_gap_eV": 2.56, "vacuum_rise_from_far_to_facing_side_eV": -0.0, "before_relaxing": {"symbols": ["Hg", "I", "I"], "cell": [[4.357, 0.0, 0.0], [0.0, 4.357, 0.0], [0.0, 0.0, 17.43608]], "positions": [[0.0, 0.0, 8.71804], [2.1785, 0.0, 7.0], [0.0, 2.1785, 10.43608]]}, "relaxed": {"symbols": ["Hg", "I", "I"], "cell": [[4.359202, 0.0, 0.0], [0.0, 4.359202, 0.0], [0.0, 0.0, 17.593845]], "positions": [[0.0, 0.0, 8.796923], [2.179601, 0.0, 7.0], [0.0, 2.179601, 10.593845]]}}, "alignment": "type II, with electrons in In₂Se₃-oct and holes in HgI₂, 1.11 eV apart", "barriers_from_first_into_second_eV": {"electron": 1.452, "hole": -0.396}, "stack": {"principal_strains": [[0.0273, -0.0198], [0.021, -0.0252]], "spacing_A": 3.486, "rigid_binding_meV_per_A2": 10.03, "rise_of_second_sheet_by_the_dipole_eV": -0.067, "before_relaxing": {"symbols": ["Se", "In", "Se", "In", "Se", "Se", "In", "Se", "In", "Se", "Se", "In", "Se", "In", "Se", "Se", "In", "Se", "In", "Se", "Se", "In", "Se", "In", "Se", "Se", "In", "Se", "In", "Se", "Se", "In", "Se", "In", "Se", "Se", "In", "Se", "In", "Se", "Se", "In", "Se", "In", "Se", "Se", "In", "Se", "In", "Se", "Se", "In", "Se", "In", "Se", "Se", "In", "Se", "In", "Se", "Se", "In", "Se", "In", "Se", "Se", "In", "Se", "In", "Se", "Se", "In", "Se", "In", "Se", "Se", "In", "Se", "In", "Se", "Hg", "I", "I", "Hg", "I", "I", "Hg", "I", "I", "Hg", "I", "I", "Hg", "I", "I", "Hg", "I", "I", "Hg", "I", "I", "Hg", "I", "I", "Hg", "I", "I", "Hg", "I", "I", "Hg", "I", "I", "Hg", "I", "I"], "cell": [[13.878028, 0.0, 0.0], [6.254382, 16.352849, 0.0], [0.0, 0.0, 27.812013]], "positions": [[16.748482, 14.308743, 7.0], [15.677559, 12.264637, 8.237844], [15.677559, 12.264637, 10.748834], [14.435478, 14.308744, 12.42927], [16.748482, 14.308743, 13.744168], [16.91964, 10.220531, 7.0], [15.848717, 8.176424, 8.237844], [15.848717, 8.176424, 10.748834], [14.606636, 10.220531, 12.42927], [16.91964, 10.220531, 13.744168], [13.364554, 12.264637, 7.0], [12.293631, 10.220531, 8.237844], [12.293631, 10.220531, 10.748834], [11.05155, 12.264637, 12.42927], [13.364554, 12.264637, 13.744168], [13.535712, 8.176425, 7.0], [12.464789, 6.132318, 8.237844], [12.464789, 6.132318, 10.748834], [11.222708, 8.176425, 12.42927], [13.535712, 8.176425, 13.744168], [13.70687, 4.088212, 7.0], [12.635947, 2.044106, 8.237844], [12.635947, 2.044106, 10.748834], [11.393866, 4.088213, 12.42927], [13.70687, 4.088212, 13.744168], [9.809468, 14.308743, 7.0], [8.738545, 12.264637, 8.237844], [8.738545, 12.264637, 10.748834], [7.496464, 14.308744, 12.42927], [9.809468, 14.308743, 13.744168], [9.980626, 10.220531, 7.0], [8.909703, 8.176424, 8.237844], [8.909703, 8.176424, 10.748834], [7.667622, 10.220531, 12.42927], [9.980626, 10.220531, 13.744168], [10.151784, 6.132319, 7.0], [9.080861, 4.088212, 8.237844], [9.080861, 4.088212, 10.748834], [7.83878, 6.132319, 12.42927], [10.151784, 6.132319, 13.744168], [10.322942, 2.044106, 7.0], [9.252019, -0.0, 8.237844], [9.252019, -0.0, 10.748834], [8.009938, 2.044106, 12.42927], [10.322942, 2.044106, 13.744168], [6.42554, 12.264637, 7.0], [5.354617, 10.220531, 8.237844], [5.354617, 10.220531, 10.748834], [17.990564, 12.264637, 12.42927], [6.42554, 12.264637, 13.744168], [6.596698, 8.176425, 7.0], [5.525775, 6.132318, 8.237844], [5.525775, 6.132318, 10.748834], [4.283694, 8.176425, 12.42927], [6.596698, 8.176425, 13.744168], [6.767856, 4.088212, 7.0], [5.696933, 2.044106, 8.237844], [5.696933, 2.044106, 10.748834], [4.454852, 4.088213, 12.42927], [6.767856, 4.088212, 13.744168], [6.939014, -0.0, 7.0], [12.122473, 14.308743, 8.237844], [12.122473, 14.308743, 10.748834], [4.62601, 0.0, 12.42927], [6.939014, -0.0, 13.744168], [3.21277, 6.132319, 7.0], [2.141847, 4.088212, 8.237844], [2.141847, 4.088212, 10.748834], [14.777794, 6.132319, 12.42927], [3.21277, 6.132319, 13.744168], [3.383928, 2.044106, 7.0], [2.313005, -0.0, 8.237844], [2.313005, -0.0, 10.748834], [1.070924, 2.044106, 12.42927], [3.383928, 2.044106, 13.744168], [0.0, 0.0, 7.0], [19.061487, 14.308743, 8.237844], [19.061487, 14.308743, 10.748834], [11.565024, 0.0, 12.42927], [0.0, 0.0, 13.744168], [10.669193, 15.160112, 19.01509], [9.887395, 13.116006, 20.812013], [12.721599, 14.478743, 17.218168], [14.774004, 13.797375, 19.01509], [13.992206, 11.753268, 20.812013], [16.82641, 13.116006, 17.218168], [5.000787, 12.434637, 19.01509], [4.218989, 10.390531, 20.812013], [7.053192, 11.753268, 17.218168], [9.105598, 11.0719, 19.01509], [8.3238, 9.027793, 20.812013], [11.158003, 10.390531, 17.218168], [13.210409, 9.709162, 19.01509], [12.428611, 7.665056, 20.812013], [15.262814, 9.027793, 17.218168], [3.437191, 8.346425, 19.01509], [2.655393, 6.302319, 20.812013], [5.489597, 7.665056, 17.218168], [7.542002, 6.983687, 19.01509], [6.760204, 4.939581, 20.812013], [9.594407, 6.302319, 17.218168], [11.646813, 5.62095, 19.01509], [10.865015, 3.576844, 20.812013], [13.699218, 4.939581, 17.218168], [1.873596, 4.258212, 19.01509], [1.091798, 2.214106, 20.812013], [3.926001, 3.576844, 17.218168], [5.978406, 2.895475, 19.01509], [5.196609, 0.851369, 20.812013], [8.030812, 2.214106, 17.218168], [10.083217, 1.532737, 19.01509], [15.555802, 15.841481, 20.812013], [12.135623, 0.851369, 17.218168], [0.31, 0.17, 19.01509], [5.782584, 14.478743, 20.812013], [8.616788, 15.841481, 17.218168]]}, "relaxed": {"symbols": ["Se", "In", "Se", "In", "Se", "Se", "In", "Se", "In", "Se", "Se", "In", "Se", "In", "Se", "Se", "In", "Se", "In", "Se", "Se", "In", "Se", "In", "Se", "Se", "In", "Se", "In", "Se", "Se", "In", "Se", "In", "Se", "Se", "In", "Se", "In", "Se", "Se", "In", "Se", "In", "Se", "Se", "In", "Se", "In", "Se", "Se", "In", "Se", "In", "Se", "Se", "In", "Se", "In", "Se", "Se", "In", "Se", "In", "Se", "Se", "In", "Se", "In", "Se", "Se", "In", "Se", "In", "Se", "Se", "In", "Se", "In", "Se", "Hg", "I", "I", "Hg", "I", "I", "Hg", "I", "I", "Hg", "I", "I", "Hg", "I", "I", "Hg", "I", "I", "Hg", "I", "I", "Hg", "I", "I", "Hg", "I", "I", "Hg", "I", "I", "Hg", "I", "I", "Hg", "I", "I"], "cell": [[13.878028, 0.0, 0.0], [6.254382, 16.352849, 0.0], [0.0, 0.0, 27.940983]], "positions": [[16.721298, 14.19542, 7.056776], [15.690002, 12.115705, 8.310719], [15.570009, 12.277507, 10.814539], [14.315415, 14.383341, 12.493154], [16.650642, 14.376151, 13.768395], [16.893355, 10.109434, 7.074905], [15.848907, 8.03163, 8.321161], [15.761924, 8.198139, 10.827575], [14.500525, 10.273242, 12.541794], [16.846765, 10.264465, 13.805242], [13.350827, 12.156503, 7.087326], [12.292848, 10.073481, 8.312467], [12.221115, 10.245417, 10.818475], [10.949588, 12.318221, 12.506199], [13.280787, 12.296944, 13.816247], [13.52384, 8.084132, 7.073229], [12.473347, 5.981978, 8.27085], [12.389127, 6.168747, 10.769762], [11.103621, 8.252383, 12.46004], [13.41351, 8.195324, 13.810725], [13.700481, 3.98376, 7.044321], [12.639147, 1.889026, 8.247596], [12.557501, 2.063852, 10.749668], [11.290592, 4.148795, 12.402149], [13.607972, 4.093649, 13.725693], [9.805409, 14.201278, 7.060402], [8.737424, 12.117126, 8.275791], [8.664716, 12.296122, 10.778258], [7.388863, 14.370831, 12.455258], [9.714717, 14.328341, 13.783683], [9.973831, 10.120234, 7.052983], [8.919191, 8.024812, 8.259428], [8.821141, 8.207749, 10.757361], [7.539063, 10.306049, 12.422322], [9.847563, 10.24822, 13.765389], [10.14048, 6.021814, 7.033795], [9.084664, 3.936185, 8.257604], [8.987113, 4.108734, 10.759958], [7.729574, 6.200651, 12.435838], [10.067474, 6.150194, 13.716038], [10.298785, 1.930834, 7.030094], [9.257085, -0.147121, 8.283736], [9.156948, 0.026227, 10.783703], [7.896123, 2.12177, 12.477158], [10.242632, 2.093608, 13.749578], [6.406178, 12.154152, 7.042544], [5.363713, 10.068226, 8.27771], [5.246247, 10.244094, 10.776941], [17.850191, 12.349267, 12.455814], [6.301823, 12.308124, 13.737881], [6.574925, 8.062529, 7.046734], [5.52945, 5.985178, 8.294135], [5.430269, 6.152244, 10.797868], [4.173172, 8.245025, 12.500845], [6.530225, 8.220476, 13.742079], [6.737561, 3.98293, 7.054395], [5.704067, 1.897712, 8.301043], [5.607728, 2.069274, 10.80287], [4.34364, 4.158232, 12.507374], [6.684027, 4.142996, 13.786463], [6.91399, -0.108092, 7.069945], [12.131378, 14.159566, 8.310177], [12.035185, 14.32242, 10.81588], [4.518069, 0.060251, 12.486649], [6.843639, 0.054872, 13.786391], [3.189116, 6.038681, 7.075536], [2.150254, 3.940054, 8.291337], [2.067321, 4.117896, 10.792733], [14.66713, 6.201222, 12.499253], [3.115762, 6.172452, 13.813385], [3.372518, 1.942277, 7.0617], [2.319952, -0.150408, 8.274439], [2.239008, 0.014607, 10.779455], [0.978882, 2.098193, 12.431138], [3.284725, 2.071334, 13.778136], [-0.00867, -0.112645, 7.031828], [19.064949, 14.161483, 8.26763], [18.971908, 14.338504, 10.767514], [11.454981, 0.07648, 12.44374], [-0.082885, 0.033781, 13.744586], [10.949985, 15.619636, 18.881733], [10.238508, 13.574639, 20.765874], [12.900549, 14.502317, 17.16442], [14.808691, 13.411273, 18.94235], [14.069895, 11.477665, 20.80718], [16.962665, 12.757172, 17.237066], [5.227375, 12.330546, 19.041835], [4.388493, 10.416168, 20.927215], [7.402341, 11.971358, 17.283828], [9.528025, 11.48553, 19.076756], [8.632355, 9.494131, 20.944252], [11.418268, 10.41753, 17.27565], [13.262988, 9.314905, 19.098167], [12.445461, 7.420572, 20.959344], [15.355008, 8.735064, 17.303651], [3.531709, 8.341066, 19.203765], [2.751302, 6.293463, 20.956775], [5.66566, 8.007164, 17.388152], [7.77008, 7.522482, 19.199095], [6.961251, 5.330115, 20.858056], [9.686336, 6.469491, 17.417263], [11.567802, 5.346205, 19.194574], [10.790413, 3.25203, 20.834642], [13.663675, 4.830374, 17.376645], [1.970586, 4.306681, 19.08985], [1.184427, 2.195718, 20.769503], [4.068401, 4.01326, 17.22221], [6.231604, 3.436657, 18.946717], [5.445566, 1.278903, 20.666154], [8.127901, 2.38826, 17.139834], [10.003228, 1.250156, 18.917442], [15.549024, 15.572728, 20.684165], [12.11892, 0.692149, 17.139554], [0.38097, 0.186633, 18.920417], [5.928843, 14.506461, 20.730901], [8.798904, 16.18181, 17.136759]]}}, "notes_on_the_results": {"warnings": ["One barrier is too near zero for this method to settle the type of alignment.", "In this cell some of HgI₂'s atoms move sideways within their sheet by up to 0.5 Å, in r²SCAN+rVV10. Its edges are those of the undistorted sheet."]}, "run_times": ["relaxation in r²SCAN+rVV10, in our DFT code (116 atoms): 307 s on 32 vCPUs (AMD EPYC).", "single point in r²SCAN+rVV10, in our DFT code (116 atoms): 52 s on 32 vCPUs (AMD EPYC).", "single point in r²SCAN+rVV10, in our DFT code, 2 runs (36 to 80 atoms): 35 to 89 s each on 16 vCPUs (AMD EPYC, Intel Xeon)."]}